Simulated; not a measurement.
{"property": "core-level binding energies and their shifts (XPS)", "surface": "bare CoSi₂(111), ending in a Si–Co–Si trilayer", "species": "HNMe2 (dimethylamine), adsorbed whole. Its N is bonded to 1 Si of the surface.", "structure_from": "r²SCAN+rVV10 in our DFT code relaxed it, after a search with a learned potential. It's the lowest structure found in which the adsorbate stays whole, and its reactions, which may lead lower, weren't searched for. In that functional it lies at -1.53 eV from the clean slab and the free adsorbate.", "series": ["Core levels after adsorption of ammonia and the methylamines on bare CoSi₂(111), ending in a Si–Co–Si trilayer, changing the number of methyl groups", "Core levels after adsorption of the secondary amines on bare CoSi₂(111), ending in a Si–Co–Si trilayer, changing the alkyl groups", "Core levels after adsorption of HNMe2 on bare silicides and aluminides, changing the compound"], "slab": "The slab was cut from the bulk crystal, with 3 Si–Co–Si trilayers. The lowest is held at the bulk's places. Here its cell has 54 Si, 27 Co, 2 C, N and 7 H in all, on 1.10 nm², which makes 0.91 of the added species per nm².", "definition": "A binding energy is the energy that takes one electron out of that atom's core shell, with the other electrons relaxed and the nuclei held, as in the main line of an X-ray photoelectron spectrum (XPS). It counts from the Fermi level. For a shift from a gas, the clean face's work function is added. A shift is this line less the other, so that a positive one is a higher binding energy. Its initial-state part is the change in the depth of the shell's Kohn–Sham level without a hole, and its final-state part is the rest, which is negative where the hole is better screened. Satellites, multiplets and vibrations are left out.", "method": "Plane-wave PAW DFT in VASP 6.6.1, in r²SCAN, RPBE and PBEsol, all on that one structure, with a cutoff of 450 eV, real-space projectors, Gaussian smearing of 0.15 eV, a shifted 3×3 mesh, and the Coulomb kernel cut off across the vacuum. The PAW files are Si_GW, Co, C, N_GW and H. Each energy is the difference of two self-consistent total energies, with and without the hole (ΔSCF). The hole is spherical and has no spin, and the rest of the core is frozen. The runs have no spin. The electron goes to the Fermi level. Our own classical correction, for a charge and its mirror image with the calculated dipole, takes out the repulsion of the hole's periodic images. Charges are Bader's, from critic2, and count the hole's own. They're only a rough guide to a shift, since a hole makes its atom's basin swell, and the border between two atoms of one element moves easily. So a species' gain of Bader electrons overstates what the hole draws from the slab, most of all where its atom is bonded to the surface. A bond here is a distance within about 0.4 Å of the sum of two covalent radii.", "scale": "The calculation gives only differences, so each functional is made to match one measured line of each element, which no shift depends on: N 1s at 405.52 eV in NH3 gas (as given by Jana and Herbert, 2023); C 1s at 290.84 eV in CH4 gas (as given by Wang and Chong, 2025); Si 2p3/2 at 107.1 eV in SiH4 gas (our estimate from the 107.3 eV that Ozaki et al., 2016 give for Si 2p, which we take for the doublet's centre); Co 2p3/2 at 778.06 eV from the Fermi level in CoTe₂ (as given by Shelke et al., 2025).", "known_errors": "Our lab check was on faces of metals, clean and with atoms or small molecules. r²SCAN missed 19 measured shifts of the substrate's own top atoms by 0.07 eV on average, or 20% of their mean size (RPBE by 0.06 eV and PBEsol by 0.06 eV), and by 0.1 at most, and had the right sign in 15 of the 15 of 0.2 eV or more. It missed 34 binding energies by 0.20 eV on average, or 0.05% (RPBE by 0.26 eV and PBEsol by 0.27 eV), and by 0.7 at most. In a change of those from one species or surface to another it missed by 0.29 eV, or 23% of the changes' mean size. That met our own marks. It had no case like this one, with such a species on this sort of substrate, so these values' errors may be larger. The scale of Co is set in a metallic crystal, and carries over to other materials less well. On such scales r²SCAN's binding energies of gases were off from measurements by -0.1 to +0.1 eV for Sn, -1.2 to -0.3 eV for Ti, -1.1 to -0.3 eV for Cr, +0.3 to +0.4 eV for Fe and +0.2 to +0.9 eV for Co (at most 0.3%), and no other element was tested. A distance between such a line and another element's has that error too, and shifts between like compounds should be surer. On the molecules by which we chose the PAW files, r²SCAN's shifts differed on average from those of all-electron PySCF, whose whole core relaxes, by 0.04 eV for N (1%; 8 molecules; 0.02 eV in the final-state part alone), 0.05 eV for C (1%; 10 molecules; 0.03 eV in the final-state part alone), 0.18 eV for Si (7%; 6 molecules; 0.11 eV in the final-state part alone) and 0.04 eV for Co (5%; 2 molecules; 0.17 eV in the final-state part alone). In tests on Al, Cu or Ru, a line moved by 0.02 eV on average and 0.07 at most with the holes twice as far apart, at the same coverage (6 holes, in PBEsol); by 0.01 eV on average and 0.02 at most with a finer k-mesh (6 holes, in PBEsol); by 0.04 eV on average and 0.14 at most with a cutoff of 600 eV and exact projectors (6 holes, in r²SCAN). At the top of a tall species the holes' distance moved one by 0.11 eV. No thicker slab of a metal was tested. No shift of a surface species from a free molecule was checked against measurements, and such a one also has the error of the face's vacuum level. The lines are for this coverage, and include the field of the species in the other cells. In three PBEsol tests outside metals, a quarter of the coverage moved a line by 0.14 to 0.37 eV, or 14 to 27% of the species' change to the vacuum level. A line also depends on its structure: bonds 0.02 Å shorter moved one molecule's Hf 4f by 0.22 eV.", "substrate": {"about": "Its own lines are of a hole in a supercell of 81 atoms of the bulk crystal, at the slab's calculated lattice. The scales' crystals have lattices of their own, so even a pure metal's line can differ a little from the one that sets its scale.", "binding_energy_eV": {"Co 2p3/2": {"r²SCAN": 778.54, "RPBE": 778.61, "PBEsol": 778.59}, "Si 2p3/2": {"r²SCAN": 99.39, "RPBE": 99.5, "PBEsol": 99.58}}, "clean_face's_work_function_eV": {"r²SCAN": 5.29, "RPBE": 5.06, "PBEsol": 5.2}, "work_function_with_the_species_in_r²SCAN_eV": 4.02}, "lines": [{"line": "N 1s", "atom": "N1", "which_is": "N in HNMe2, bonded to H and 2 C, and to Si of the surface", "atoms_like_it_with_itself": 1, "bond_lengths_ang": {"H": [1.02], "C": [1.48, 1.49], "surface Si": [1.98]}, "height_over_the_clean_face's_outermost_heavy_atom_ang": 1.9, "binding_energy_eV": {"r²SCAN": 400.74, "RPBE": 400.77, "PBEsol": 400.82}, "shifts": [{"from": "free HNMe2's N bonded to H and 2 C", "eV": {"r²SCAN": 1.17, "RPBE": 0.98, "PBEsol": 1.05}, "initial-state_part_in_r²SCAN_eV": 4.13, "final-state_part_in_r²SCAN_eV": -2.96}], "in_r²SCAN": {"bader_charge_without_and_with_the_hole_e": [-1.35, -1.3], "species'_gain_of_bader_electrons_with_the_hole": 0.34, "correction_for_the_hole's_images_already_included_eV": -0.04}}, {"line": "C 1s", "atom": "C2", "which_is": "C in HNMe2, bonded to 3 H and N", "atoms_like_it_with_itself": 2, "bond_lengths_ang": {"H": [1.09, 1.09, 1.09], "N": [1.48]}, "height_over_the_clean_face's_outermost_heavy_atom_ang": 2.6, "binding_energy_eV": {"r²SCAN": 285.98, "RPBE": 286.0, "PBEsol": 285.95}, "shifts": [{"from": "free HNMe2's C bonded to 3 H and N", "eV": {"r²SCAN": -0.13, "RPBE": -0.3, "PBEsol": -0.25}, "initial-state_part_in_r²SCAN_eV": 2.17, "final-state_part_in_r²SCAN_eV": -2.3}], "in_r²SCAN": {"bader_charge_without_and_with_the_hole_e": [0.23, -0.81], "species'_gain_of_bader_electrons_with_the_hole": 0.33, "correction_for_the_hole's_images_already_included_eV": -0.08}}, {"line": "Si 2p3/2", "atom": "Si3", "which_is": "surface Si bonded to 3 Co and 3 Si, and to N of the species", "atoms_like_it_with_itself": 1, "bond_lengths_ang": {"Co": [2.27, 2.29, 2.29], "Si": [2.59, 2.59, 2.6], "species N": [1.98]}, "height_over_the_clean_face's_outermost_heavy_atom_ang": 0.0, "binding_energy_eV": {"r²SCAN": 99.44, "RPBE": 99.53, "PBEsol": 99.62}, "shifts": [{"from": "the substrate's own line", "eV": {"r²SCAN": 0.05, "RPBE": 0.03, "PBEsol": 0.04}, "initial-state_part_in_r²SCAN_eV": 0.1, "final-state_part_in_r²SCAN_eV": -0.05}], "in_r²SCAN": {"bader_charge_without_and_with_the_hole_e": [0.86, 0.01], "correction_for_the_hole's_images_already_included_eV": 0.0}}], "agreement_of_the_functionals": {"shifts_whose_sign_they_agree_on": 2, "shifts_whose_sign_they_disagree_on": 0, "other_shifts_within_0.1_eV_of_zero_in_one_or_more": 1, "their_mean_span": "0.12 eV, or 27% of the shifts' mean size"}, "clean_face's_top_atoms'_binding_energies_in_r²SCAN_eV": ["Si bonded to 3 Co and 3 Si, 0.0 Å deep: 98.54", "Si bonded to 4 Co and 3 Si, 1.4 Å deep: 99.23", "Si bonded to 4 Co, 2.9 Å deep: 99.33"], "structure": {"about": "In Å, with z along the outward normal. The atoms with lines are numbered, and the rest of the species and the slab's nearest atoms follow.", "cell_ang": [[11.259, 0.0, 0.0], [-5.629, 9.75, 0.0], [0.0, 0.0, 22.0]], "atoms": ["N1 0.00 0.00 0.00", "C2 -1.03 -0.84 0.66", "Si3 0.05 -0.21 -1.96", "C 1.31 -0.18 0.68", "H 2.01 0.57 0.32", "H 1.17 -0.09 1.76", "H 1.68 -1.18 0.44", "H -0.28 0.98 0.08", "H -1.98 -0.72 0.14", "H -1.14 -0.54 1.70", "H -0.72 -1.88 0.59", "Co 0.05 -2.38 -2.63", "Co -1.84 0.87 -2.67", "Co 1.93 0.87 -2.69", "Si 0.04 1.96 -3.37", "Si -1.84 -1.31 -3.37", "Si 1.94 -1.32 -3.37", "Si -3.72 -0.21 -1.98", "Si 3.81 -0.21 -2.00", "Si -1.83 -3.47 -1.95", "Si -1.84 3.02 -1.95", "Si 1.91 -3.47 -1.94", "Si 1.93 3.03 -1.97"]}, "run_times": ["the ground state of a slab in VASP, in PBEsol and then RPBE and then r²SCAN (91 atoms): 1,739 s on 16 vCPUs (AMD EPYC).", "a core hole of a slab in VASP, in PBEsol and then RPBE and then r²SCAN, 3 runs (91 atoms): 1,007 to 2,529 s each on 16 vCPUs (AMD EPYC)."]}